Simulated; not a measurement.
{"series": "Permittivity and gap: perovskite SrTiO₃ with 3 Ba for Sr in 4 formula units, in the lowest arrangement found, as a (110) film under biaxial strain", "what_changes": "the strain", "about": "These values are gathered from the members' own records, and the series may have further members that aren't given here. A pair of members is compared in the methods that have both. The methods disagree on it if two put it in opposite orders, each by more than any stated margin, and it's otherwise too close to tell if one is within that margin. Signs are counted likewise. A percentage is null where the mean size is within the margin. Agreement between methods doesn't show that they're right.", "quantities": [{"quantity": "1000 over the static permittivity normal to the film", "methods_and_checks": ["DFT in VASP at 0 K, in small ordered cells, from structures that the learned potential PET-MAD proposed. Each functional has its own relaxations. A ferroelectric cell's permittivity is that of one frozen domain. So a dopant or strain that makes it more polar can lower it here, and yet raise it at room temperature, by bringing the Curie point nearer. No such permittivity has a check against measurements. Of the checks against measurements that bear on such cells, r²SCAN+rVV10 passed 2 and missed 4, as the members' records say. It missed the check of changes with doping and alloying. A doped cell is one arrangement in one shape of cell, either of which can decide the sign of a change. Undoped SrTiO₃ is slightly ferroelectric here in r²SCAN+rVV10 and PBEsol, but not in the LDA, so a change that undoes this can raise its permittivity. The real crystal isn't polar even when cold, because of its ions' quantum motion, which is left out here."], "members": [{"member": "−2%", "note": "By formal charges, its ions' shifts give a polarisation in µC/cm² of 19.1 in r²SCAN+rVV10, 19.4 in PBEsol and 14.5 in the LDA. Its own record lists a doubt.", "r²SCAN+rVV10": 21.3, "PBEsol": 19.3, "LDA": 11.4}, {"member": "0%", "note": "By formal charges, its ions' shifts give a polarisation in µC/cm² of 21.4 in r²SCAN+rVV10, 21.2 in PBEsol and 15.6 in the LDA. Its own record lists a doubt.", "r²SCAN+rVV10": 19.3, "PBEsol": 17.1, "LDA": 9.8}, {"member": "+2%", "note": "By formal charges, its ions' shifts give a polarisation in µC/cm² of 28 in r²SCAN+rVV10, 28.2 in PBEsol and 23.9 in the LDA. Its own record lists a doubt.", "r²SCAN+rVV10": 18.8, "PBEsol": 16.9, "LDA": 11.6}], "agreement": {"margin": 0.4, "all methods": {"on_each_member's_sign": {"agree": 3, "disagree": 0}, "on_each_pair's_order": {"agree": 1, "disagree": 1, "too_close_to_tell": 1}}, "PBEsol against r²SCAN+rVV10": {"on_each_member's_sign": {"agree": 3, "disagree": 0}, "on_each_pair's_order": {"agree": 2, "disagree": 0, "too_close_to_tell": 1}, "mean_difference": -2.03, "mean_absolute_difference_as_percent_of_the_mean_size": 10.3, "mean_absolute_difference_in_changes_between_members_as_percent_of_their_mean_size": 12.0}, "LDA against r²SCAN+rVV10": {"on_each_member's_sign": {"agree": 3, "disagree": 0}, "on_each_pair's_order": {"agree": 1, "disagree": 1, "too_close_to_tell": 1}, "mean_difference": -8.87, "mean_absolute_difference_as_percent_of_the_mean_size": 44.8, "mean_absolute_difference_in_changes_between_members_as_percent_of_their_mean_size": 108.0}}}, {"quantity": "1000 over the mean static permittivity", "methods_and_checks": ["DFT in VASP at 0 K, in small ordered cells, from structures that the learned potential PET-MAD proposed. Each functional has its own relaxations. A ferroelectric cell's permittivity is that of one frozen domain. So a dopant or strain that makes it more polar can lower it here, and yet raise it at room temperature, by bringing the Curie point nearer. No such permittivity has a check against measurements. Of the checks against measurements that bear on such cells, r²SCAN+rVV10 passed 2 and missed 4, as the members' records say. It missed the check of changes with doping and alloying. A doped cell is one arrangement in one shape of cell, either of which can decide the sign of a change. Undoped SrTiO₃ is slightly ferroelectric here in r²SCAN+rVV10 and PBEsol, but not in the LDA, so a change that undoes this can raise its permittivity. The real crystal isn't polar even when cold, because of its ions' quantum motion, which is left out here."], "members": [{"member": "−2%", "note": "By formal charges, its ions' shifts give a polarisation in µC/cm² of 19.1 in r²SCAN+rVV10, 19.4 in PBEsol and 14.5 in the LDA. Its own record lists a doubt.", "r²SCAN+rVV10": 10.9, "PBEsol": 10.7, "LDA": 9.9}, {"member": "0%", "note": "By formal charges, its ions' shifts give a polarisation in µC/cm² of 21.4 in r²SCAN+rVV10, 21.2 in PBEsol and 15.6 in the LDA. Its own record lists a doubt.", "r²SCAN+rVV10": 14.9, "PBEsol": 13.3, "LDA": 7.6}, {"member": "+2%", "note": "By formal charges, its ions' shifts give a polarisation in µC/cm² of 28 in r²SCAN+rVV10, 28.2 in PBEsol and 23.9 in the LDA. Its own record lists a doubt.", "r²SCAN+rVV10": 22.6, "PBEsol": 20.1, "LDA": 14.2}], "agreement": {"margin": 0.4, "all methods": {"on_each_member's_sign": {"agree": 3, "disagree": 0}, "on_each_pair's_order": {"agree": 2, "disagree": 1}}, "PBEsol against r²SCAN+rVV10": {"on_each_member's_sign": {"agree": 3, "disagree": 0}, "on_each_pair's_order": {"agree": 3, "disagree": 0}, "mean_difference": -1.43, "mean_absolute_difference_as_percent_of_the_mean_size": 8.9, "mean_absolute_difference_in_changes_between_members_as_percent_of_their_mean_size": 19.7}, "LDA against r²SCAN+rVV10": {"on_each_member's_sign": {"agree": 3, "disagree": 0}, "on_each_pair's_order": {"agree": 2, "disagree": 1}, "mean_difference": -5.57, "mean_absolute_difference_as_percent_of_the_mean_size": 34.5, "mean_absolute_difference_in_changes_between_members_as_percent_of_their_mean_size": 63.2}}}, {"quantity": "the permittivity between fields of ±1 MV/cm normal to the film", "methods_and_checks": ["DFT in VASP at 0 K, in small ordered cells, from structures that the learned potential PET-MAD proposed. Each functional has its own relaxations. Of the checks against measurements that bear on such cells, r²SCAN+rVV10 passed none and missed 1, as the members' records say. A doped cell is one arrangement in one shape of cell, either of which can decide the sign of a change."], "members": [{"member": "−2%", "note": "The field switches it in the LDA. Its own record lists a doubt.", "r²SCAN+rVV10": 48.6, "PBEsol": 53.9, "LDA": 333.0}, {"member": "0%", "note": "The field switches it in the LDA. Its own record lists a doubt.", "r²SCAN+rVV10": 54.7, "PBEsol": 63.1, "LDA": 314.0}, {"member": "+2%", "note": "The field switches it in the LDA. Its own record lists a doubt.", "r²SCAN+rVV10": 55.0, "PBEsol": 61.4, "LDA": 302.0}], "agreement": {"margin": 1.6, "all methods": {"on_each_member's_sign": {"agree": 3, "disagree": 0}, "on_each_pair's_order": {"agree": 0, "disagree": 2, "too_close_to_tell": 1}}, "PBEsol against r²SCAN+rVV10": {"on_each_member's_sign": {"agree": 3, "disagree": 0}, "on_each_pair's_order": {"agree": 2, "disagree": 0, "too_close_to_tell": 1}, "mean_difference": 6.7, "mean_absolute_difference_as_percent_of_the_mean_size": 12.7, "mean_absolute_difference_in_changes_between_members_as_percent_of_their_mean_size": 48.4}, "LDA against r²SCAN+rVV10": {"on_each_member's_sign": {"agree": 3, "disagree": 0}, "on_each_pair's_order": {"agree": 0, "disagree": 2, "too_close_to_tell": 1}, "mean_difference": 264.0, "mean_absolute_difference_as_percent_of_the_mean_size": 499.5, "mean_absolute_difference_in_changes_between_members_as_percent_of_their_mean_size": 584.4}}}, {"quantity": "the gap, in eV", "methods_and_checks": ["DFT in VASP at 0 K, in small ordered cells, from structures that the learned potential PET-MAD proposed. Each functional has its own relaxations, but for the hybrids and any G₀W₀, which are on the r²SCAN+rVV10 structures. Of the checks against measurements that bear on such cells, HSE06 passed 1 and missed none, as the members' records say. A doped cell is one arrangement in one shape of cell, either of which can decide the sign of a change."], "members": [{"member": "−2%", "note": "Its own record lists a doubt.", "r²SCAN+rVV10": 2.41, "PBEsol": 1.99, "LDA": 1.88, "HSE06": 3.51, "dielectric-dependent hybrid": 3.46}, {"member": "0%", "note": "Its own record lists a doubt.", "r²SCAN+rVV10": 2.64, "PBEsol": 2.22, "LDA": 2.04, "HSE06": 3.75, "dielectric-dependent hybrid": 3.75}, {"member": "+2%", "note": "Its own record lists a doubt.", "r²SCAN+rVV10": 2.77, "PBEsol": 2.35, "LDA": 2.13, "HSE06": 3.9, "dielectric-dependent hybrid": 3.96}], "agreement": {"margin": 0.02, "all methods": {"on_each_member's_sign": {"agree": 3, "disagree": 0}, "on_each_pair's_order": {"agree": 3, "disagree": 0}}, "PBEsol against r²SCAN+rVV10": {"on_each_member's_sign": {"agree": 3, "disagree": 0}, "on_each_pair's_order": {"agree": 3, "disagree": 0}, "mean_difference": -0.42, "mean_absolute_difference_as_percent_of_the_mean_size": 16.1, "mean_absolute_difference_in_changes_between_members_as_percent_of_their_mean_size": 0.0}, "LDA against r²SCAN+rVV10": {"on_each_member's_sign": {"agree": 3, "disagree": 0}, "on_each_pair's_order": {"agree": 3, "disagree": 0}, "mean_difference": -0.59, "mean_absolute_difference_as_percent_of_the_mean_size": 22.6, "mean_absolute_difference_in_changes_between_members_as_percent_of_their_mean_size": 30.6}, "HSE06 against r²SCAN+rVV10": {"on_each_member's_sign": {"agree": 3, "disagree": 0}, "on_each_pair's_order": {"agree": 3, "disagree": 0}, "mean_difference": 1.11, "mean_absolute_difference_as_percent_of_the_mean_size": 42.7, "mean_absolute_difference_in_changes_between_members_as_percent_of_their_mean_size": 8.3}, "dielectric-dependent hybrid against r²SCAN+rVV10": {"on_each_member's_sign": {"agree": 3, "disagree": 0}, "on_each_pair's_order": {"agree": 3, "disagree": 0}, "mean_difference": 1.12, "mean_absolute_difference_as_percent_of_the_mean_size": 42.8, "mean_absolute_difference_in_changes_between_members_as_percent_of_their_mean_size": 38.9}}}]}